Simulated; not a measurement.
{"formula": "ZnS", "space_group": "R3m", "property": "Bader charges", "method": {"name": "r²SCAN, with Bader's analysis of the density", "program": "our DFT code", "known_error": "In our tests on over 100 crystals, our DFT code's and VASP's mean charges of an element differed by 0.01 e in the median, and by about 0.3 e at most, in perchlorates, where our DFT code's match a calculation with all the electrons."}, "notes": ["A Bader charge is not an oxidation state: in a salt it's usually smaller, and in an alloy it also counts how the atoms share the space.", "Our own script averages the atoms' charges, and gives any maximum of the density on a bond between two like atoms of a non-metal or metalloid to those atoms.", "The remaining notes are on the crystal's structure and ground state.", "The gap in r²SCAN is typically 20 to 30% too narrow, by our tests."], "values": {"mean_charges_e": {"Zn": 0.96, "S": -0.96}, "mean_basin_volumes_Å3": {"Zn": 13.1, "S": 26.0}}, "structure": {"cell": {"a": 3.81, "c": 168.079}, "sites": [["Zn", "3a", 0, 0, 0], ["Zn", "3a", 0, 0, 0.0371], ["Zn", "3a", 0, 0, 0.0926], ["Zn", "3a", 0, 0, 0.1297], ["Zn", "3a", 0, 0, 0.1852], ["Zn", "3a", 0, 0, 0.2408], ["Zn", "3a", 0, 0, 0.2963], ["Zn", "3a", 0, 0, 0.3519], ["Zn", "3a", 0, 0, 0.4074], ["Zn", "3a", 0, 0, 0.4815], ["Zn", "3a", 0, 0, 0.5371], ["Zn", "3a", 0, 0, 0.5926], ["Zn", "3a", 0, 0, 0.6482], ["Zn", "3a", 0, 0, 0.7223], ["Zn", "3a", 0, 0, 0.7778], ["Zn", "3a", 0, 0, 0.8334], ["Zn", "3a", 0, 0, 0.8889], ["Zn", "3a", 0, 0, 0.9445], ["S", "3a", 0, 0, 0.0139], ["S", "3a", 0, 0, 0.051], ["S", "3a", 0, 0, 0.1065], ["S", "3a", 0, 0, 0.1436], ["S", "3a", 0, 0, 0.1991], ["S", "3a", 0, 0, 0.2547], ["S", "3a", 0, 0, 0.3102], ["S", "3a", 0, 0, 0.3658], ["S", "3a", 0, 0, 0.4213], ["S", "3a", 0, 0, 0.4954], ["S", "3a", 0, 0, 0.551], ["S", "3a", 0, 0, 0.6065], ["S", "3a", 0, 0, 0.662], ["S", "3a", 0, 0, 0.7361], ["S", "3a", 0, 0, 0.7917], ["S", "3a", 0, 0, 0.8473], ["S", "3a", 0, 0, 0.9028], ["S", "3a", 0, 0, 0.9584]], "relaxed_in": "r²SCAN", "starting_structure": "a calculated one from the Materials Project"}, "ground_state": {"method": "r²SCAN", "program": "our DFT code", "energy_above_hull_meV_per_atom": 0, "magnetic_order": "none"}, "run_times": {"this_property": ["Our DFT code, r²SCAN single point with Bader charges (36 atoms, 100 k-points): 27 s on 16 vCPUs (AMD EPYC)."]}}